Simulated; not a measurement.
{"formula": "Ba(O2)3", "space_group": "Pbca", "property": "Bader charges", "method": {"name": "r²SCAN, with Bader's analysis of the density", "program": "our DFT code", "known_error": "In our tests on over 100 crystals, our DFT code's and VASP's mean charges of an element differed by 0.01 e in the median, and by about 0.3 e at most, in perchlorates, where our DFT code's match a calculation with all the electrons."}, "notes": ["Sites are numbered by element in the order of the structure's list, and are given only where an element's atoms differ by 0.05 e or more.", "A Bader charge is not an oxidation state: in a salt it's usually smaller, and in an alloy it also counts how the atoms share the space.", "Our own script averages the atoms' charges, and gives any maximum of the density on a bond between two like atoms of a non-metal or metalloid to those atoms.", "Electrons between the atoms, as in an electride, count as an atom's unless the density has a maximum there.", "The remaining notes are on the crystal's structure and ground state.", "r²SCAN can give a metal moments that are too large, or that the real one lacks, and can choose the wrong order."], "caution": "The crystal's structure or ground state is in some doubt; see the notes after the results.", "values": {"mean_charges_e": {"Ba": 1.68, "O": -0.28}, "charges_of_unlike_sites_e": {"O1": -0.19, "O2": -0.41, "O3": -0.21, "O4": -0.4, "O5": -0.22, "O6": -0.25}, "mean_basin_volumes_Å3": {"Ba": 24.0, "O": 14.1}}, "structure": {"cell": {"a": 7.275, "b": 7.117, "c": 16.844}, "sites": [["Ba", "8c", 0.0484, 0.2445, 0.146], ["O", "8c", 0.0813, 0.6951, 0.5149], ["O", "8c", 0.1416, 0.8369, 0.2229], ["O", "8c", 0.182, 0.0593, 0.3858], ["O", "8c", 0.1146, 0.6544, 0.2107], ["O", "8c", 0.1966, 0.0629, 0.8698], ["O", "8c", 0.1647, 0.5618, 0.5484]], "relaxed_in": "r²SCAN", "starting_structure": "a calculated one from the Materials Project"}, "ground_state": {"method": "r²SCAN", "program": "our DFT code", "energy_above_hull_meV_per_atom": 84, "magnetic_order": "ferrimagnetic", "kind_of_order_is_decided_in_this_method": false}, "notes_on_the_results": {"notes": ["The remaining notes are on the crystal's structure and ground state.", "The crystal's relaxation moved far from the starting structure.", "Started from a learned potential's guess instead, DFT relaxes the crystal into another form, with space group Pbca and 16.20 Å³ per atom, which is 9 meV per atom lower.", "Another structure of this formula, one from the Materials Project in space group Pbca too but with its atoms arranged differently, lies 13 meV per atom below the crystal.", "The crystal's O₂ or O₃ groups have unpaired electrons, which r²SCAN spreads into a band. The superoxides of K, Rb and Cs are really insulators (Kováčik et al., 2012, arXiv:1206.1423), and this crystal may well be one too."]}, "run_times": {"this_property": ["Our DFT code, r²SCAN single point with Bader charges (56 atoms, 100 k-points, spin-polarised): 3.2 min on 16 vCPUs (AMD EPYC)."]}}